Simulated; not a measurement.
{"formula": "AgFeV2O7", "space_group": "P-1", "property": "orbital make-up of the electronic states", "method": {"name": "r²SCAN+U (U = 2.5 eV on Fe and 1 eV on V), with Löwdin's projections of the states", "program": "our DFT code", "known_error": "In our tests on eleven compounds of Cr to Ni, VASP's U, which acts on other orbitals than our DFT code's, gave the d states 1 to 9 points more of the valence edge, in one made the lowest empty state another band's, and moved the d states' centre up by up to 0.4 eV and the anion's p down by up to 0.6 in the five where those were compared, while another choice of orbitals often changes a share by 10 to 60% of itself."}, "notes": ["Our DFT code projects the states on free atoms' orbitals, made orthogonal by Löwdin's method, and our own script averages over energy, so counts and shares are approximate.", "A shell's centre is the mean energy of the middle 80% of its filled states, over all its element's atoms, and its marks are the means around their 10% and 90% points. Its count includes its share of the bonds, so a formally empty shell has one too.", "What a shell has below the lowest energy that is counted, as in the 2s bands of N, O and F, is left out, so its count can be short.", "Energies are from the valence-band top, and states are counted down to −12 eV. A shell may have gaps between its marks, so its centre is a mean and needn't be a level. Weight in a distant band can pull a mark far out, and the centre too.", "The U lowers the filled states of the shell that it acts on and raises the empty ones, so these figures depend on its size.", "The shares of the highest filled and the lowest empty state are means over any states that are degenerate with them. Those within 0.3 eV can differ, since a flatter band nearby can outweigh that state.", "The rest of the states lies in shells that aren't named, such as most elements' outer s, or in no orbital, as between the atoms. Most metals' empty p shells aren't projected on, so their neighbours' counts and shares take in part of that weight.", "The remaining notes are on the crystal's structure and ground state.", "In our tests on oxides, the gap in r²SCAN with a U missed measured ones by 0.5 eV on average, and was about as often too wide as too narrow.", "r²SCAN+U can choose the wrong magnetic order, or give one to a crystal that really has none."], "structure": {"cell": {"a": 5.618, "b": 7.456, "c": 7.65, "alpha": 64.89, "beta": 89.56, "gamma": 78.85}, "sites": [["Ag", "2i", 0.1682, 0.3363, 0.4601], ["Fe", "2i", 0.1756, 0.3182, 0.9756], ["V", "2i", 0.2975, 0.7817, 0.2467], ["V", "2i", 0.3052, 0.7766, 0.7127], ["O", "2i", 0.0801, 0.6543, 0.2269], ["O", "2i", 0.1018, 0.6349, 0.8605], ["O", "2i", 0.2089, 0.0156, 0.6608], ["O", "2i", 0.2238, 0.0241, 0.0901], ["O", "2i", 0.321, 0.7514, 0.4895], ["O", "2i", 0.4114, 0.3014, 0.1749], ["O", "2i", 0.4287, 0.3289, 0.7939]], "relaxed_in": "r²SCAN+U (U = 2.5 eV on Fe and 1 eV on V)", "starting_structure": "a measured one from the Crystallography Open Database"}, "values": {"filled_shells": {"Ag 4d": {"electrons_per_atom": 9.8, "centre_eV": -1.65, "lower_mark_eV": -3.6, "upper_mark_eV": -0.5}, "Fe 3d": {"electrons_per_atom": 5.6, "centre_eV": -6.47, "lower_mark_eV": -7.4, "upper_mark_eV": -2.6}, "V 3d": {"electrons_per_atom": 2.9, "centre_eV": -4.12, "lower_mark_eV": -5.4, "upper_mark_eV": -2.0}, "O 2p": {"electrons_per_atom": 4.9, "centre_eV": -3.27, "lower_mark_eV": -5.3, "upper_mark_eV": -1.2}}, "shares_within_0.3_eV_of_the_valence_band_top_percent": {"Ag 4d": 56, "O 2p": 31, "V 3d": 6, "Fe 3d": 1, "the rest": 6}, "shares_within_0.3_eV_of_the_conduction_band_bottom_percent": {"Fe 3d": 68, "V 3d": 23, "O 2p": 7, "the rest": 2}, "shares_of_the_highest_filled_state_percent": {"Ag 4d": 55, "O 2p": 35, "V 3d": 5, "Fe 3d": 1, "the rest": 5}, "shares_of_the_lowest_empty_state_percent": {"Fe 3d": 59, "V 3d": 33, "O 2p": 5, "the rest": 2}}, "ground_state": {"method": "r²SCAN+U", "program": "our DFT code", "energy_above_hull_meV_per_atom": 0, "magnetic_order": "antiferromagnetic"}, "run_times": {"this_property": ["Our DFT code, r²SCAN+U single point with density of states (44 atoms, 60 k-points, 320-point k-mesh for the density of states, spin-polarised): 5.2 min on 16 vCPUs (AMD EPYC)."]}}